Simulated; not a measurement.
{"material": "amorphous Zn₀.₈Si₀.₂O₀.₇₃N₀.₃₁ on GaN", "family": "amorphous insulators on GaN and silicon carbide", "design": {"channel": "GaN", "host": "Zn", "guest": "Si", "share": 0.2, "nitrogen": 0.3}, "what": "one cell of amorphous Zn₀.₈Si₀.₂O₀.₇₃N₀.₃₁", "formula": "Zn56N22O51Si14", "method": "Quenched from the melt with the learned potential PET-MAD, which also gave the vibrations, and relaxed with its cell in r²SCAN (our DFT code). The gap with vibrations is from one snapshot, so its difference from the gap at rest is noisy. A gap is at Γ. It passes over one filled level for every 20 anions, and up to as many empty ones that are spread over fewer than ten atoms. The optical permittivity is from r²SCAN in VASP.", "check_against_measurements": {"summary": "Barriers for holes were compared with 18 photoemission values from three groups, mostly of simple oxides on GaN. A change of insulator within one group's values was 0.63 eV off, against 1.03 eV for predicting no change, but among the metal oxides alone it was hardly better than predicting no change. Barriers for electrons failed the same check (1.6 eV off, no better than no change), and oxynitrides, the interface's own dipole and the other properties are unchecked.", "properties": {"barrier for holes": {"bar": "missed, with an error in a change of 0.63 eV, where 0.5 was allowed and predicting no change gives 1.03", "least_change_taken_as_resolved": "0.65 eV"}}, "failed": {"barrier for electrons": "an error in a change of 1.63 eV, against a bar of 0.50 and 1.60 for predicting no change"}}, "known_limit": "Against 12 measured cases on GaN and SiC, ten of this method's conduction edges were within about 0.8 eV, as often high as low. MgO's was about 3 eV too low, and that of an oxide of Al and Ti 1.5 eV too high. So a change in the barrier for electrons between insulators was no better than predicting none.", "caveats": ["By our own rule, a cell is partly crystallised if its cations' strongest Bragg peak is over half a perfect crystal's. Glassy ones have 0.15 to 0.4 of it, and some lie between.", "The hybrid's gaps of these glasses can miss those of real films by about 2 eV either way. Silica's is 9.9 eV against a measured 8.9 (Afanas'ev and Stesmans, 2000), and MgO's barriers on GaN are 2.3 eV for holes and 0.1 for electrons, against a measured 1.2 and 2.8 (Supardan and colleagues, 2019)."], "quench_ps": 15.3, "partly_crystallised": false, "density_g_cm3": 4.591, "optical_permittivity_zz": 3.872, "gap_ev": {"r2scan": 1.72, "hse06": 2.776, "dielectric_dependent_pbe0": 3.573, "dielectric_dependent_pbe0_with_vibrations": 3.466}, "cations": {"Si": {"anions_around": 4.0, "median_bond_angstrom": 1.658}, "Zn": {"anions_around": 3.482, "median_bond_angstrom": 1.968}}, "largest_force_left_ev_angstrom": 0.052, "structure_from_learned_potential": {"lattice_angstrom": [[12.384, 0.0, 0.0], [0.0, 12.384, 0.0], [0.0, 0.0, 12.384]], "sites_fractional": [["Zn", 0.7602, 0.6368, 0.2283], ["O", 0.8375, 0.9313, 0.2483], ["O", 0.8381, 0.353, 0.9354], ["N", 0.5085, 0.6952, 0.3657], ["O", 0.7868, 0.0521, 0.6164], ["Si", 0.0761, 0.7565, 0.9374], ["Zn", 0.0252, 0.2532, 0.1255], ["Zn", 0.5456, 0.0311, 0.7983], ["Zn", 0.1542, 0.3255, 0.7744], ["O", 0.0386, 0.8689, 0.8786], ["Zn", 0.1306, 0.8164, 0.3345], ["N", 0.7727, 0.7098, 0.3753], ["N", 0.1345, 0.4395, 0.8777], ["Si", 0.801, 0.879, 0.1324], ["O", 0.1863, 0.5089, 0.2925], ["N", 0.3351, 0.9556, 0.0698], ["O", 0.8369, 0.6227, 0.5781], ["O", 0.8026, 0.3352, 0.3346], ["Si", 0.214, 0.6405, 0.5723], ["Zn", 0.1368, 0.1242, 0.6186], ["O", 0.1856, 0.7036, 0.4578], ["Si", 0.1914, 0.3831, 0.249], ["Zn", 0.4274, 0.6495, 0.0006], ["Zn", 0.9569, 0.6626, 0.1314], ["Zn", 0.2855, 0.2466, 0.4668], ["Zn", 0.0283, 0.1528, 0.8487], ["O", 0.689, 0.428, 0.7956], ["O", 0.2831, 0.5985, 0.0587], ["Zn", 0.4694, 0.8595, 0.6058], ["N", 0.3018, 0.5431, 0.5302], ["O", 0.8642, 0.9348, 0.0315], ["Si", 0.2984, 0.1391, 0.8223], ["Zn", 0.47, 0.6304, 0.7251], ["O", 0.1512, 0.1763, 0.4724], ["Zn", 0.9911, 0.5331, 0.5554], ["O", 0.4074, 0.5463, 0.2454], ["Si", 0.6209, 0.4981, 0.0884], ["O", 0.0648, 0.6976, 0.2369], ["O", 0.8505, 0.3137, 0.7251], ["Zn", 0.8243, 0.4199, 0.0772], ["O", 0.8616, 0.2735, 0.1488], ["N", 0.6534, 0.2971, 0.5732], ["N", 0.4813, 0.7305, 0.1326], ["Zn", 0.0343, 0.239, 0.3972], ["Zn", 0.0396, 0.9205, 0.5346], ["Zn", 0.696, 0.0062, 0.2882], ["N", 0.0089, 0.8901, 0.3959], ["N", 0.9376, 0.5423, 0.4105], ["Zn", 0.6176, 0.2241, 0.1346], ["O", 0.2879, 0.3276, 0.3255], ["O", 0.3419, 0.3283, 0.5901], ["Si", 0.8181, 0.4067, 0.8191], ["Zn", 0.5692, 0.8234, 0.0484], ["N", 0.152, 0.6836, 0.8495], ["O", 0.3749, 0.6692, 0.8501], ["O", 0.9279, 0.2832, 0.527], ["O", 0.4609, 0.2073, 0.1332], ["N", 0.6159, 0.9477, 0.4059], ["Zn", 0.8848, 0.8101, 0.3688], ["O", 0.1889, 0.0796, 0.8674], ["Zn", 0.4224, 0.1196, 0.6065], ["O", 0.9024, 0.0508, 0.8065], ["Zn", 0.4694, 0.0042, 0.424], ["O", 0.485, 0.4452, 0.4835], ["Si", 0.5048, 0.6389, 0.2372], ["O", 0.5405, 0.7589, 0.6856], ["Zn", 0.9848, 0.0362, 0.0578], ["Zn", 0.5447, 0.2786, 0.4634], ["Zn", 0.366, 0.7704, 0.3966], ["Zn", 0.6152, 0.542, 0.8856], ["Zn", 0.3928, 0.0889, 0.0896], ["N", 0.9916, 0.1745, 0.9969], ["O", 0.2495, 0.3741, 0.1269], ["Zn", 0.7139, 0.2053, 0.6756], ["O", 0.2869, 0.8619, 0.8202], ["N", 0.4568, 0.4755, 0.7005], ["Zn", 0.8353, 0.2009, 0.9914], ["Zn", 0.0746, 0.6032, 0.3613], ["Zn", 0.7669, 0.6352, 0.7061], ["O", 0.8158, 0.7495, 0.1297], ["Si", 0.8145, 0.5989, 0.4493], ["Zn", 0.3752, 0.8397, 0.1615], ["Zn", 0.1493, 0.9458, 0.7921], ["O", 0.271, 0.79, 0.2672], ["Zn", 0.6334, 0.7923, 0.3895], ["N", 0.558, 0.9091, 0.9154], ["Zn", 0.2538, 0.9259, 0.5686], ["O", 0.663, 0.3772, 0.1241], ["Zn", 0.3759, 0.4737, 0.1031], ["Zn", 0.6478, 0.0183, 0.9862], ["Si", 0.39, 0.4495, 0.5763], ["Zn", 0.0522, 0.5375, 0.7807], ["Zn", 0.1857, 0.9361, 0.0962], ["N", 0.3751, 0.896, 0.4901], ["O", 0.9681, 0.6855, 0.9736], ["O", 0.7687, 0.8971, 0.7761], ["Si", 0.9662, 0.3054, 0.6516], ["O", 0.714, 0.5093, 0.4406], ["Zn", 0.6622, 0.4206, 0.292], ["O", 0.4311, 0.1571, 0.456], ["O", 0.2806, 0.7145, 0.6649], ["O", 0.0725, 0.9946, 0.1742], ["O", 0.7244, 0.543, 0.0173], ["O", 0.0186, 0.4245, 0.6585], ["O", 0.6938, 0.1525, 0.019], ["Zn", 0.566, 0.5674, 0.4383], ["Si", 0.8235, 0.2232, 0.2643], ["Zn", 0.9445, 0.4351, 0.2914], ["O", 0.1422, 0.7907, 0.046], ["Zn", 0.3212, 0.5318, 0.3762], ["Zn", 0.8239, 0.6385, 0.9228], ["Zn", 0.6663, 0.0006, 0.5403], ["O", 0.7141, 0.1534, 0.2505], ["Si", 0.7902, 0.0239, 0.7457], ["Zn", 0.2009, 0.6833, 0.1573], ["O", 0.2978, 0.1231, 0.6898], ["N", 0.0653, 0.3284, 0.2572], ["O", 0.102, 0.6101, 0.6318], ["Zn", 0.3793, 0.3751, 0.7872], ["N", 0.5079, 0.5071, 0.0092], ["Zn", 0.9798, 0.0089, 0.2979], ["O", 0.8838, 0.5218, 0.8087], ["N", 0.2953, 0.2732, 0.8566], ["O", 0.5567, 0.3118, 0.315], ["N", 0.1294, 0.9655, 0.6394], ["Zn", 0.5967, 0.4029, 0.67], ["O", 0.8809, 0.5285, 0.1778], ["O", 0.9186, 0.1519, 0.3215], ["O", 0.6915, 0.1029, 0.7917], ["Zn", 0.2114, 0.3431, 0.9761], ["N", 0.6964, 0.6684, 0.8331], ["Zn", 0.3911, 0.9261, 0.9225], ["O", 0.4095, 0.081, 0.8669], ["Zn", 0.2063, 0.5583, 0.9344], ["Zn", 0.8902, 0.904, 0.8788], ["N", 0.6205, 0.5644, 0.2123], ["O", 0.5333, 0.0121, 0.6416], ["N", 0.0567, 0.2217, 0.7111], ["O", 0.6732, 0.9157, 0.1278], ["Si", 0.2695, 0.7334, 0.7979], ["Zn", 0.6313, 0.8078, 0.8134], ["Zn", 0.781, 0.3341, 0.4918], ["Zn", 0.4193, 0.2861, 0.2572]]}, "structure_after_r2scan": {"lattice_angstrom": [[12.058, -0.148, 0.101], [-0.148, 12.598, -0.091], [0.101, -0.091, 12.334]], "sites_fractional": [["Zn", 0.7565, 0.6377, 0.2259], ["O", 0.8377, 0.9271, 0.2471], ["O", 0.8391, 0.3544, 0.935], ["N", 0.5018, 0.6891, 0.3684], ["O", 0.8054, 0.0414, 0.6072], ["Si", 0.0802, 0.757, 0.9406], ["Zn", 0.0239, 0.2527, 0.1299], ["Zn", 0.5548, 0.0251, 0.797], ["Zn", 0.1962, 0.3282, 0.7407], ["O", 0.044, 0.8675, 0.8845], ["Zn", 0.1285, 0.8226, 0.3354], ["N", 0.7703, 0.7085, 0.3734], ["N", 0.1572, 0.4373, 0.855], ["Si", 0.8003, 0.8782, 0.1299], ["O", 0.1776, 0.5092, 0.294], ["N", 0.3428, 0.9539, 0.0744], ["O", 0.8302, 0.6251, 0.5767], ["O", 0.7963, 0.3322, 0.3365], ["Si", 0.213, 0.6455, 0.5757], ["Zn", 0.1349, 0.1206, 0.6192], ["O", 0.1893, 0.7054, 0.4597], ["Si", 0.1843, 0.3849, 0.2519], ["Zn", 0.4264, 0.6468, 0.0006], ["Zn", 0.955, 0.6626, 0.1322], ["Zn", 0.2817, 0.2462, 0.4732], ["Zn", 0.0418, 0.1623, 0.8463], ["O", 0.6878, 0.4254, 0.7946], ["O", 0.2768, 0.5972, 0.0595], ["Zn", 0.4736, 0.8533, 0.5999], ["N", 0.3008, 0.5483, 0.5358], ["O", 0.8653, 0.9373, 0.0297], ["Si", 0.3099, 0.1422, 0.8277], ["Zn", 0.4803, 0.6317, 0.7228], ["O", 0.1485, 0.1659, 0.4681], ["Zn", 0.983, 0.5369, 0.5573], ["O", 0.3988, 0.5433, 0.2456], ["Si", 0.6154, 0.4939, 0.0843], ["O", 0.0593, 0.7012, 0.2418], ["O", 0.8546, 0.3132, 0.7264], ["Zn", 0.8237, 0.4197, 0.0772], ["O", 0.8552, 0.2734, 0.1479], ["N", 0.6509, 0.2909, 0.5779], ["N", 0.4818, 0.7262, 0.1338], ["Zn", 0.031, 0.2352, 0.3986], ["Zn", 0.0315, 0.9286, 0.5374], ["Zn", 0.6931, 0.0052, 0.2817], ["N", 0.0068, 0.8974, 0.3961], ["N", 0.9308, 0.5413, 0.4113], ["Zn", 0.6146, 0.225, 0.1272], ["O", 0.2834, 0.3378, 0.3317], ["O", 0.3056, 0.3402, 0.604], ["Si", 0.8195, 0.4066, 0.8187], ["Zn", 0.5691, 0.8188, 0.0435], ["N", 0.1601, 0.6872, 0.8537], ["O", 0.3874, 0.6812, 0.8494], ["O", 0.9288, 0.2757, 0.5284], ["O", 0.4534, 0.2131, 0.1325], ["N", 0.6162, 0.9446, 0.4031], ["Zn", 0.8827, 0.8121, 0.3666], ["O", 0.1959, 0.0815, 0.8719], ["Zn", 0.431, 0.1057, 0.6087], ["O", 0.9178, 0.0484, 0.8021], ["Zn", 0.4681, 0.0032, 0.4242], ["O", 0.475, 0.435, 0.4967], ["Si", 0.4996, 0.6352, 0.2377], ["O", 0.5536, 0.7557, 0.6718], ["Zn", 0.9893, 0.0428, 0.0516], ["Zn", 0.5421, 0.2767, 0.4655], ["Zn", 0.3573, 0.7635, 0.4007], ["Zn", 0.6135, 0.5405, 0.8818], ["Zn", 0.3927, 0.0897, 0.0917], ["N", 0.9986, 0.1813, 0.9957], ["O", 0.2378, 0.3728, 0.1266], ["Zn", 0.7142, 0.2073, 0.6818], ["O", 0.2946, 0.8673, 0.8173], ["N", 0.4539, 0.4779, 0.7098], ["Zn", 0.8384, 0.2043, 0.9874], ["Zn", 0.0701, 0.6075, 0.3633], ["Zn", 0.7605, 0.6408, 0.7045], ["O", 0.8098, 0.7504, 0.1237], ["Si", 0.8065, 0.5994, 0.4475], ["Zn", 0.3811, 0.8401, 0.164], ["Zn", 0.1535, 0.9492, 0.7956], ["O", 0.2693, 0.7925, 0.2673], ["Zn", 0.6291, 0.79, 0.3896], ["N", 0.564, 0.9065, 0.9136], ["Zn", 0.2506, 0.9238, 0.5702], ["O", 0.6563, 0.3766, 0.1205], ["Zn", 0.3643, 0.4726, 0.1019], ["Zn", 0.6535, 0.0144, 0.9872], ["Si", 0.3767, 0.4514, 0.5902], ["Zn", 0.0576, 0.5274, 0.7741], ["Zn", 0.1878, 0.9361, 0.1012], ["N", 0.3744, 0.8932, 0.4903], ["O", 0.9697, 0.6829, 0.9752], ["O", 0.7766, 0.897, 0.7699], ["Si", 0.9735, 0.3054, 0.6505], ["O", 0.7014, 0.5118, 0.4395], ["Zn", 0.6589, 0.4252, 0.2931], ["O", 0.4258, 0.1568, 0.4618], ["O", 0.2847, 0.7198, 0.6655], ["O", 0.0738, 0.0056, 0.1713], ["O", 0.7228, 0.5391, 0.0129], ["O", 0.0222, 0.4253, 0.6472], ["O", 0.693, 0.1513, 0.0129], ["Zn", 0.5479, 0.5622, 0.4436], ["Si", 0.8153, 0.2222, 0.2632], ["Zn", 0.9393, 0.4342, 0.2939], ["O", 0.1431, 0.7918, 0.0522], ["Zn", 0.3143, 0.5216, 0.3811], ["Zn", 0.8249, 0.6365, 0.9216], ["Zn", 0.678, 0.9967, 0.534], ["O", 0.7022, 0.1523, 0.2475], ["Si", 0.8051, 0.0212, 0.7373], ["Zn", 0.1999, 0.6853, 0.1598], ["O", 0.307, 0.1288, 0.694], ["N", 0.0572, 0.3261, 0.264], ["O", 0.0955, 0.6181, 0.635], ["Zn", 0.3933, 0.3929, 0.8274], ["N", 0.4996, 0.5012, 0.0036], ["Zn", 0.9783, 0.0122, 0.2973], ["O", 0.8873, 0.5203, 0.8077], ["N", 0.3087, 0.2723, 0.8666], ["O", 0.5518, 0.3168, 0.3197], ["N", 0.1261, 0.9669, 0.6443], ["Zn", 0.5907, 0.4008, 0.6682], ["O", 0.8793, 0.5279, 0.1779], ["O", 0.909, 0.1503, 0.3189], ["O", 0.7046, 0.0987, 0.7847], ["Zn", 0.1983, 0.3369, 0.9674], ["N", 0.6939, 0.6697, 0.8355], ["Zn", 0.3956, 0.9287, 0.9242], ["O", 0.4209, 0.081, 0.869], ["Zn", 0.2085, 0.5584, 0.928], ["Zn", 0.8947, 0.9049, 0.8764], ["N", 0.6152, 0.5609, 0.2086], ["O", 0.5426, 0.0048, 0.6401], ["N", 0.0689, 0.2298, 0.7086], ["O", 0.6703, 0.9168, 0.1269], ["Si", 0.2779, 0.7396, 0.7992], ["Zn", 0.6349, 0.8083, 0.8081], ["Zn", 0.7816, 0.3252, 0.4933], ["Zn", 0.4143, 0.2899, 0.2584]]}, "run_times": ["r²SCAN and HSE06 on the channel's crystal in our DFT code (4 atoms): 11 s on 16 vCPUs (Intel Xeon).", "melt, quench and vibrations of the glass with PET-MAD, 6 runs (143 atoms): 1,059 to 3,430 s each on 4 vCPUs (AMD EPYC, Intel Xeon).", "r²SCAN relaxation of the glass in our DFT code, 6 runs (143 atoms): 361 to 1,495 s each on 16 vCPUs (Intel Xeon).", "levels of the glass in our DFT code, once with HSE06 and twice with dielectric-dependent PBE0, 6 runs (143 atoms): 1,026 to 1,611 s each on 16 vCPUs (Intel Xeon).", "melt and quench of the insulator on the channel with PET-MAD, 10 runs (329 atoms): 772 to 2,306 s each on 16 vCPUs (AMD EPYC, Intel Xeon).", "r²SCAN relaxation of the stack in our DFT code, 10 runs (419 atoms): 436 to 1,204 s each on 16 vCPUs (Intel Xeon)."]}